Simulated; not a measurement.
{"title": "Later ligand exchange, on Si(100)-(2×1), with one OH and one H on each dimer, and every OH on the same side of the row: first SiH₂(NEt₂)₂ binds at O–H and loses NEt₂ as HNEt₂; and in this step the grafted group loses NEt₂ as HNEt₂ to another O–H", "sort": "later ligand exchange", "process": "Steps of this sort occur in a precursor's half-cycle of atomic layer deposition. These molecules and this surface are one of many combinations that were calculated for comparison, and need not be a working process.", "equation": "O–H* + O–SiH₂(NEt₂)* → (O)₂SiH₂* + HNEt₂", "notation": "A star marks what is bound to the surface. The atoms before a grafted atom count the surface's hydrogens that its ligands have taken, and it may be bonded to more. NEt₂ is diethylamido.", "surface": "Si(100)-(2×1), with one OH and one H on each dimer, and every OH on the same side of the row, carrying the product of O–H* + SiH₂(NEt₂)₂ → O–SiH₂(NEt₂)* + HNEt₂. Its Si atom is bonded to one O of the face's own", "molecules": ["SiH₂(NEt₂)₂, bis(diethylamino)silane (BDEAS)", "HNEt₂, diethylamine"], "series": [{"series": "on several surfaces: first SiH₂(NEt₂)₂ binds at X–H and loses NEt₂ as HNEt₂; and in this step the grafted group loses NEt₂ as HNEt₂ to another X–H", "what_changes": "the surface", "here": "Si(100)-(2×1), with one OH and one H on each dimer, and every OH on the same side of the row"}, {"series": "on Si(100)-(2×1), with one OH and one H on each dimer, and every OH on the same side of the row: first SiH₂L₂ binds at O–H and loses L as HL; and in this step the grafted group loses L as HL to another O–H", "what_changes": "the ligand L", "here": "NEt₂"}, {"series": "on Si(100)-(2×1), with one OH and one H on each dimer, and every OH on the same side of the row: SiH₂(NEt₂)₂ loses one NEt₂ after another, the first as it arrives from the gas", "what_changes": "the number of ligands already lost", "here": 1}], "method": {"slab": "The slab was cut from the bulk crystal, with 7 atomic layers and an H-capped back. The lowest 2 layers and their H are held. The best arrangements from annealing with the learned potential PET-MAD-S were at most 0.01 eV lower in DFT. The cell has r²SCAN+rVV10's own lattice constants. For this record DFT relaxed all but the 32 held atoms of the slab's 101 (Si₅₇C₄H₃₅NO₄), in a periodic cell of 10.87 by 10.87 Å at 90° (1.18 nm²) that is 30 Å high. Any DFT that went into making the slab beforehand, as for its lattice constants, was done in our DFT code, another plane-wave PAW code.", "dft": "Plane-wave PAW DFT in VASP 6.6.1, with a cutoff of 500 eV, a 2×2 mesh of k-points shifted from Γ by 0.5 and 0.5 of a step, Gaussian smearing of 0.01 eV and a dipole correction. Each gas is one molecule in a box, at the same cutoff. The PAW datasets are VASP's C_GW_new, H_GW, N_GW_new, O_GW_new and Si, whose projectors are applied in real space on slabs. Structures were converged on r²SCAN+rVV10's own forces, to 0.03 eV/Å unless a doubt says otherwise, by our optimiser, in which a learned potential only chooses the next point. Each energy is then a single point from a fresh start, with its total moment held at a whole number. Where a closed shell on a slab had orbitals that polarise easily, or a narrow gap, a start with opposed moments was tried too, and a triplet if that won, if the gap was narrow or, in r²SCAN+rVV10, if one atom had filled and empty levels close together. A molecule with a small gap was tried at other total moments. Other methods began from r²SCAN+rVV10's moments, and on a slab kept an open shell's total. The lowest state is given, and that search can miss a lower one. The values in HSE06-D3(BJ), rev-vdW-DF2 and RPBE are such single points on r²SCAN+rVV10's structures, and not those methods' own minima or saddles. RPBE has no dispersion term, so can put a state that dispersion binds, as it does a large adsorbed molecule, far too high. Short launches in RPBE start each run, seed its spins, and print the charges of r²SCAN+rVV10's orbitals, which they then hold still. Their energies and forces, of which VASP can warn, aren't used.", "search": "Paths were searched with the potential PET-MAD (PET-MAD-S 1.6, learned from r²SCAN without spin), with D3(BJ) added. From 2 choices of reacting atoms it relaxed 224 poses with the bonds half made, tried to climb from 32 of them to saddles, and drove the bonds from 20 other starts, and found 50 paths, repeats included. A second learned potential made 165 further searches for saddles. 3 of the lowest paths were then tried in DFT. The record gives one that runs downhill from the gas if there is one, and otherwise the lowest, preferring those without side reactions. Each saddle has a negative curvature in DFT, and was followed down on both sides. A lower path, or another reaction altogether, may exist.", "clusters": "A value “on a cluster” is the slab's in HSE06-D3(BJ), plus the named method's less HSE06-D3(BJ)'s on C4H17NO2Si2, which is cut from each structure around the reacting atoms, with H on its 4 cut bonds. A gas is its own cluster. Those runs are PySCF's, all-electron and scalar-relativistic (X2C), with density fitting and no counterpoise correction. The functionals are in x2c-TZVPPall with added diffuse functions, and the VV10 and rVV10 terms are evaluated on densities that were converged without them. CCSD(T) is on restricted Hartree–Fock orbitals in x2c-TZVPPall, with a frozen core, and without the empty natural orbitals that MP2 and HSE06 hardly fill. MP2 adds those orbitals and the step to x2c-QZVPPall with diffuse functions, without extrapolating. Whatever the cluster leaves out, such as most of a molecule's binding by dispersion, stays the hybrid's. As a test of the cut, the change from r²SCAN+rVV10 to HSE06-D3(BJ) in the barrier differs by 0.00 eV between cluster and slab, or 0% of that value. In six other cases, ωB97M-V's values on a cluster lay a mean 0.07 eV (6%) from its values on the whole slab in our DFT code, mostly binding more, and 0.19 eV (25%) for one adsorption.", "zero_point_terms": "They are harmonic, from the vibrations of 14 atoms at and around the reacting bonds, with all the others held. Each is for r²SCAN+rVV10's own states, and needn't suit a method whose value is between others. None is given for a value whose free molecule isn't wholly among those atoms. DFT's are from central differences of 0.03 Å, which soften the turning of an X–H, so that a free H₂'s or HF's reads up to about 200i cm⁻¹. "}, "known_errors": ["This sort of step missed our check against measurements. Against 4 measured apparent activation energies, of silanes with silica's OH and of water with Al–CH₃, with zero-point terms added, r²SCAN+rVV10 was off by 0.27 eV on average (31% of their mean size), and too low in 2. On the same structures the error was 0.26 eV (30%) in HSE06-D3(BJ), 0.28 eV (33%) in rev-vdW-DF2, 0.48 eV (56%) in RPBE. Of 5 differences over 0.3 eV between those cases, r²SCAN+rVV10 had the right sign in 3, and was off by 0.45 eV (55%) on average. One reference was measured in supercritical CO₂, and one is our slope through two measured rates. No barrier of a metal precursor, or on a nitride, was checked. As a rough test of energies, one molecule's ligand exchanges in r²SCAN+rVV10 released this share of a whole cycle's measured heat, which includes the film's condensation: 72% for Al₂O₃. These checks, and any counts of repeated searches, are from calculations in our DFT code, another code. On our DFT code's structures for 81 cases, VASP's barriers and energies differed from that code's by a mean 0.016 eV in r²SCAN+rVV10 (1.4% of their mean size), by 0.009 eV or less in HSE06-D3(BJ) and RPBE (under 1%), and by 0.031 eV in rev-vdW-DF2 (3%). In the 38 quickest of 64 cases that were repeated whole, r²SCAN+rVV10's values differed by a median 0.013 eV (1%). But three of those searches ended with another path or site, and had values up to fourfold, or 1.5 eV, apart.", "In 97 random steps of this kind, searched with one potential, a second search with twice the tries found a path more than 0.1 eV lower, or one with no barrier, in 16, where barriers averaged 0.9 eV. Three slower ones hadn't ended, and neither search can find a mechanism that wasn't among its routes.", "In our DFT code, a finer k-mesh moved barriers and reaction energies by under 0.01 eV on average (under 1%), and by 0.17 eV at most.", "Energies are electronic ones, extrapolated to no smearing, with no zero-point, thermal or entropy terms and no spin–orbit coupling. They hold for this slab and coverage, and the slab's size wasn't varied for this case."], "doubts": ["Some of these results are doubtful; see the notes after them."], "reacting_bonds": {"site_and_mechanism": "at an OH bonded to one Si, with that group's own hydrogen", "bonds_to_form": ["H82–N89", "Si84–O81"], "bonds_to_break": ["O81–H82"], "bonds_free_to_break_or_stay": ["Si84–N89"]}, "outcome": "One saddle was found on the path.", "values": [{"quantity": "barrier", "definition": "The energy of the saddle less that of the surface before the step.", "eV": {"r²SCAN+rVV10": 0.81, "CCSD(T) on a cluster": 0.86, "HSE06-D3(BJ)": 0.87, "rev-vdW-DF2": 0.75, "RPBE": 0.85, "ωB97M-V on a cluster": 0.82}, "agreement": "The slab's 3 methods with dispersion span 0.12 eV, or 15% of r²SCAN+rVV10's value.", "zero_point_term_to_add_eV": {"r²SCAN+rVV10": 0.03}}, {"quantity": "reverse barrier", "definition": "The energy of the saddle less that of the path's end.", "eV": {"r²SCAN+rVV10": 0.92, "CCSD(T) on a cluster": 1.05, "HSE06-D3(BJ)": 0.99, "rev-vdW-DF2": 0.86, "RPBE": 1.14, "ωB97M-V on a cluster": 1.01}, "agreement": "The slab's 3 methods with dispersion span 0.13 eV, or 14% of r²SCAN+rVV10's value.", "zero_point_term_to_add_eV": {"r²SCAN+rVV10": 0.0}}, {"quantity": "reaction energy", "definition": "The energy of the products apart less that of the surface before the step. It's negative where the step releases energy. The surface after was relaxed from this path's end, and may not be in its lowest form.", "eV": {"r²SCAN+rVV10": 0.26, "CCSD(T) on a cluster": 0.2, "HSE06-D3(BJ)": 0.28, "rev-vdW-DF2": 0.25, "RPBE": -0.51, "ωB97M-V on a cluster": 0.22}, "agreement": "The slab's 3 methods with dispersion agree on the sign, and span 0.03 eV, or 12% of r²SCAN+rVV10's value. RPBE, without dispersion, has the opposite sign to r²SCAN+rVV10."}, {"quantity": "reaction energy before anything leaves", "definition": "The energy of the path's end less that of the surface before the step.", "eV": {"r²SCAN+rVV10": -0.11, "CCSD(T) on a cluster": -0.19, "HSE06-D3(BJ)": -0.12, "rev-vdW-DF2": -0.11, "RPBE": -0.29, "ωB97M-V on a cluster": -0.19}, "agreement": "The slab's 3 methods with dispersion agree on the sign, and span 0.01 eV, or 9% of r²SCAN+rVV10's value. RPBE, without dispersion, has the same sign as r²SCAN+rVV10.", "zero_point_term_to_add_eV": {"r²SCAN+rVV10": 0.03}}, {"quantity": "desorption energy of what leaves", "definition": "The energy of the products apart less that of the path's end. It includes the surface's relaxation afterwards, and no barrier to it was searched for.", "eV": {"r²SCAN+rVV10": 0.37, "CCSD(T) on a cluster": 0.39, "HSE06-D3(BJ)": 0.4, "rev-vdW-DF2": 0.36, "RPBE": -0.22, "ωB97M-V on a cluster": 0.41}, "agreement": "The slab's 3 methods with dispersion agree on the sign, and span 0.04 eV, or 11% of r²SCAN+rVV10's value. RPBE, without dispersion, has the opposite sign to r²SCAN+rVV10."}], "rate_constants": {"about": "log₁₀ of rates in s⁻¹ over one saddle at one site, by harmonic transition-state theory. Each takes its method's energies, and r²SCAN+rVV10's quantum vibrations of the atoms that the zero-point terms cover, with those under 50 cm⁻¹ raised to that. The spread is that of the methods with dispersion. It isn't the whole error, since tunnelling, other paths, anharmonic motion and the other atoms' entropy are left out. None is given where a barrier is too low for the theory, or from a molecule that the method binds by under 3kT. They haven't been checked against measurements, and aren't rates of growth or etching.", "tables": [{"of": "From the surface before the step over the saddle.", "rates": [{"celsius": 100, "log10_per_second": {"r²SCAN+rVV10": 1.2, "CCSD(T) on a cluster": 0.4, "HSE06-D3(BJ)": 0.3, "rev-vdW-DF2": 1.9, "RPBE": 0.5, "ωB97M-V on a cluster": 1.0}, "spread_in_decades": 1.6}, {"celsius": 200, "log10_per_second": {"r²SCAN+rVV10": 3.5, "CCSD(T) on a cluster": 3.0, "HSE06-D3(BJ)": 2.8, "rev-vdW-DF2": 4.1, "RPBE": 3.1, "ωB97M-V on a cluster": 3.4}, "spread_in_decades": 1.3}, {"celsius": 300, "log10_per_second": {"r²SCAN+rVV10": 5.1, "CCSD(T) on a cluster": 4.6, "HSE06-D3(BJ)": 4.5, "rev-vdW-DF2": 5.6, "RPBE": 4.7, "ωB97M-V on a cluster": 5.0}, "spread_in_decades": 1.1}, {"celsius": 400, "log10_per_second": {"r²SCAN+rVV10": 6.2, "CCSD(T) on a cluster": 5.8, "HSE06-D3(BJ)": 5.7, "rev-vdW-DF2": 6.6, "RPBE": 5.8, "ωB97M-V on a cluster": 6.1}, "spread_in_decades": 0.9}]}, {"of": "Backwards from the path's end over the saddle. The molecule can desorb instead, so this doesn't rank gases by how readily they react.", "rates": [{"celsius": 100, "log10_per_second": {"r²SCAN+rVV10": -0.2, "CCSD(T) on a cluster": -2.0, "HSE06-D3(BJ)": -1.1, "rev-vdW-DF2": 0.6, "RPBE": null, "ωB97M-V on a cluster": -1.3}, "spread_in_decades": 2.6}, {"celsius": 200, "log10_per_second": {"r²SCAN+rVV10": 2.4, "CCSD(T) on a cluster": 1.0, "HSE06-D3(BJ)": 1.7, "rev-vdW-DF2": 3.1, "RPBE": null, "ωB97M-V on a cluster": 1.5}, "spread_in_decades": 2.1}, {"celsius": 300, "log10_per_second": {"r²SCAN+rVV10": 4.2, "CCSD(T) on a cluster": 3.0, "HSE06-D3(BJ)": 3.5, "rev-vdW-DF2": 4.7, "RPBE": null, "ωB97M-V on a cluster": 3.4}, "spread_in_decades": 1.7}, {"celsius": 400, "log10_per_second": {"r²SCAN+rVV10": 5.4, "CCSD(T) on a cluster": 4.4, "HSE06-D3(BJ)": 4.8, "rev-vdW-DF2": 5.8, "RPBE": null, "ωB97M-V on a cluster": 4.7}, "spread_in_decades": 1.4}]}]}, "notes": ["Where two minima follow each other on the path, the saddle between them wasn't located. They can differ in conformation or in bonding.", "A separate search over sites and conformers found no product of this equation alone that lies more than 0.05 eV below this path's.", "HSE06-D3(BJ)'s exact exchange is on VASP's coarser grid (PRECFOCK = Fast). "], "states": {"about": "All of these are r²SCAN+rVV10's, unless a key names another method. An atom's number is its place in the cell, and a bonded neighbour is any atom within about 1.3 times the sum of the covalent radii, which at a saddle can be a mere contact. Energies count from the surface before the step, with any arriving gas far away. An imaginary wavenumber is from DFT's curvature along a direction that the optimiser's model gave, so its size is roughly a lower limit. Stiff vibrations are the harmonic ones above 1300 cm⁻¹, of the atoms around the reacting bonds alone. A slab's gap and edges are those of the whole thin slab at its k-points, surface states and underside included, so they aren't the material's own. Those points omit Γ, so they can overstate even the slab's gap, and serve only to compare states. Where a molecule has no bound empty level, its LUMO is a state of its box. The dipole is the whole cell's, and is positive where its positive end is on top. Bader's charges are left out where their basins were doubtful, and on a slab with covalent bonds between like atoms, where their signs can mislead. Hirshfeld's are on another scale, and are usually several times smaller. ", "in_order": [{"state": "the surface before the step", "is": "a minimum", "energy_eV": 0.0, "lengths_Å": {"H82–N89": 1.73, "Si84–O81": 3.57, "O81–H82": 1.01, "Si84–N89": 1.75}, "bonded_neighbours_Å": {"O81": "H82 1.01, Si55 1.65", "H82": "O81 1.01", "Si84": "H86 1.48, H85 1.48, O83 1.63, N89 1.75", "N89": "C90 1.48, C88 1.48, Si84 1.75"}, "hirshfeld_charges_e": {"O81": -0.31, "H82": 0.09, "Si84": 0.42, "N89": -0.15}, "gap_eV": {"r²SCAN+rVV10": 1.54, "HSE06-D3(BJ)": 1.99}, "band_edges_from_the_vacuum_eV": {"r²SCAN+rVV10": {"highest_filled": -4.53, "lowest_empty": -2.99}, "HSE06-D3(BJ)": {"highest_filled": -4.84, "lowest_empty": -2.85}}, "dipole_e_Å": 0.48}, {"state": "the path's start", "is": "a minimum", "energy_eV": 0.0, "lengths_Å": {"H82–N89": 1.76, "Si84–O81": 3.57, "O81–H82": 1.0, "Si84–N89": 1.75}}, {"state": "the saddle", "is": "a saddle", "energy_eV": 0.81, "lengths_Å": {"H82–N89": 1.05, "Si84–O81": 2.4, "O81–H82": 1.63, "Si84–N89": 1.88}, "angles_deg": {"O81–H82–N89": 130, "Si84–N89–H82": 97, "H82–O81–Si84": 65, "N89–Si84–O81": 68}, "bonded_neighbours_Å": {"O81": "Si55 1.61", "H82": "N89 1.05", "Si84": "H86 1.47, H85 1.50, O83 1.62, N89 1.88", "N89": "H82 1.05, C90 1.49, C88 1.50, Si84 1.88"}, "hirshfeld_charges_e": {"O81": -0.39, "H82": 0.1, "Si84": 0.42, "N89": -0.06}, "gap_eV": {"r²SCAN+rVV10": 1.5, "HSE06-D3(BJ)": 1.94}, "dipole_e_Å": 1.05}, {"state": "intermediate 1", "is": "a minimum", "energy_eV": -0.06, "lengths_Å": {"H82–N89": 1.02, "Si84–O81": 1.67, "O81–H82": 2.8, "Si84–N89": 2.25}, "bonded_neighbours_Å": {"O81": "Si55 1.66, Si84 1.67", "H82": "N89 1.02", "Si84": "H85 1.48, H86 1.52, O83 1.67, O81 1.67, N89 2.25", "N89": "H82 1.02, C90 1.48, C88 1.49, Si84 2.25"}, "hirshfeld_charges_e": {"O81": -0.3, "H82": 0.11, "Si84": 0.38, "N89": -0.08}, "gap_eV": {"r²SCAN+rVV10": 1.55, "HSE06-D3(BJ)": 1.99}, "dipole_e_Å": 0.64}, {"state": "the path's end", "is": "a minimum", "energy_eV": -0.11, "lengths_Å": {"H82–N89": 1.02, "Si84–O81": 1.65, "O81–H82": 3.69, "Si84–N89": 3.22}, "bonded_neighbours_Å": {"O81": "Si84 1.65, Si55 1.67", "H82": "N89 1.02", "Si84": "H85 1.47, H86 1.49, O83 1.65, O81 1.65", "N89": "H82 1.02, C90 1.46, C88 1.46"}, "hirshfeld_charges_e": {"O81": -0.3, "H82": 0.1, "Si84": 0.43, "N89": -0.14}, "gap_eV": {"r²SCAN+rVV10": 1.55, "HSE06-D3(BJ)": 1.99}, "dipole_e_Å": 0.26}, {"state": "the surface after the step", "is": "a minimum", "lengths_Å": {"Si84–O81": 1.65}, "stiff_vibrations_per_cm": [2200, 2274], "bonded_neighbours_Å": {"O81": "Si84 1.65, Si55 1.67", "Si84": "H85 1.47, H86 1.48, O83 1.65, O81 1.65"}, "hirshfeld_charges_e": {"O81": -0.31, "Si84": 0.44}, "gap_eV": {"r²SCAN+rVV10": 1.56, "HSE06-D3(BJ)": 2.0}, "band_edges_from_the_vacuum_eV": {"r²SCAN+rVV10": {"highest_filled": -5.13, "lowest_empty": -3.57}, "HSE06-D3(BJ)": {"highest_filled": -5.43, "lowest_empty": -3.44}}, "dipole_e_Å": 0.08}, {"state": "the leaving gas", "is": "a molecule of C₄H₁₁N", "lengths_Å": {"H82–N89": 1.02}, "bonded_neighbours_Å": {"H82": "N89 1.02", "N89": "H82 1.02, C90 1.45, C88 1.46"}, "hirshfeld_charges_e": {"H82": 0.1, "N89": -0.17}, "homo_lumo_gap_eV": {"r²SCAN+rVV10": 5.13, "HSE06-D3(BJ)": 5.58}}]}, "structures": {"about": "Positions in Å of the reacting groups and the atoms that hold them, with the vacuum along +z. The slab is periodic in its plane, so two bonded atoms may be printed a cell apart. The minima and saddles are r²SCAN+rVV10's.", "the path's start": "Si55 8.62 10.33 14.97; O81 8.04 10.60 16.49; H82 8.58 11.17 17.11; O83 10.98 13.50 16.48; Si84 9.59 13.71 17.32; H85 9.74 14.90 18.19; H86 8.46 13.87 16.38; C87 10.39 10.18 19.18; C88 10.56 11.65 18.82; N89 9.33 12.26 18.27; C90 8.26 12.35 19.28; C91 6.98 12.97 18.75; H92 10.02 9.61 18.33; H93 9.70 10.03 20.02; H94 11.36 9.76 19.48; H95 10.89 12.21 19.71; H96 11.35 11.74 18.07; H97 8.04 11.34 19.64; H98 8.62 12.92 20.16; H99 7.11 14.02 18.47; H100 6.62 12.43 17.87; H101 6.21 12.94 19.52", "the saddle": "Si55 8.71 10.46 15.03; O81 8.53 11.11 16.49; H82 8.74 11.32 18.09; O83 10.72 13.18 16.46; Si84 9.24 13.31 17.13; H85 9.35 14.54 17.98; H86 8.09 13.53 16.24; C87 11.12 10.74 18.59; C88 10.40 11.90 19.26; N89 9.08 12.17 18.62; C90 8.07 12.65 19.60; C91 6.73 12.91 18.95; H92 11.30 10.94 17.54; H93 10.53 9.82 18.66; H94 12.08 10.57 19.08; H95 10.21 11.67 20.31; H96 11.00 12.82 19.22; H97 7.99 11.89 20.38; H98 8.47 13.56 20.06; H99 6.76 13.77 18.27; H100 6.40 12.04 18.37; H101 5.98 13.12 19.71", "the path's end": "Si55 8.75 10.45 14.91; O81 8.60 11.15 16.42; H82 11.41 10.09 18.57; O83 10.59 13.09 16.44; Si84 9.07 12.66 16.90; H85 8.94 12.77 18.36; H86 8.15 13.61 16.23; C87 12.71 12.29 19.01; C88 11.48 11.77 19.72; N89 10.76 10.79 18.91; C90 9.71 10.13 19.68; C91 9.11 8.95 18.93; H92 12.45 12.75 18.06; H93 13.42 11.48 18.81; H94 13.23 13.03 19.63; H95 11.76 11.35 20.70; H96 10.79 12.60 19.93; H97 10.08 9.79 20.66; H98 8.93 10.87 19.89; H99 8.69 9.28 17.98; H100 9.87 8.19 18.73; H101 8.32 8.48 19.52"}, "notes_on_the_results": {"doubts": ["The step draws O83 and O81, which are to hold Si84, from 4.2 to 2.8 Å apart. Its energies include any strain of that, and may be far lower at a closer pair."]}, "run_times": ["search for the lowest product with the learned potential PET-MAD and D3(BJ), 2 runs (101 to 117 atoms): 379 to 485 s each on 16 vCPUs (AMD EPYC, Intel Xeon).", "first guesses at the step's saddles with the learned potential PET-MAD and D3(BJ), 2 runs (101 to 117 atoms): 502 to 775 s each on 16 vCPUs (AMD EPYC).", "relaxations with a learned potential, and not DFT, 2 runs (85 to 101 atoms): 12 to 68 s each on one shared H100.", "checks of the proposed structures with the learned potential PET-MAD and D3(BJ), 3 runs (101 to 117 atoms): 74 to 129 s each on 8 vCPUs (AMD EPYC).", "search for the step's paths with the learned potential PET-MAD and D3(BJ) (101 atoms): 2,705 s on 16 vCPUs (AMD EPYC).", "searches for saddles and their ends with a learned potential, and not DFT, 3 runs (101 atoms): 11 to 40 s each on one shared H100.", "single points of a molecule or a capped cluster in HSE06-D3(BJ), ωB97M-V, r²SCAN+rVV10, in a triple-zeta basis, in PySCF, 6 runs (10 to 26 atoms): 48 to 220 s each on 8 vCPUs (Intel Xeon).", "CCSD(T) of a molecule or a capped cluster in a triple-zeta basis, with MP2 in a quadruple-zeta one, in PySCF, 4 runs (26 atoms): 727 to 1,155 s each on 16 vCPUs (AMD EPYC).", "CCSD(T) of a molecule or a capped cluster in a triple-zeta basis, with MP2 in a quadruple-zeta one, in PySCF, 2 runs (10 to 16 atoms): 44 to 84 s each on 8 vCPUs (Intel Xeon)."]}